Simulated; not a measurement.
{"series": "The hop of an interstitial Mn in crystals with a gap, at the charge +2", "what_changes": "the host", "about": "These values are gathered from the members' own records, and the series may have further members that aren't given here. A pair of members is compared in the methods that have both. The methods disagree on it if two put it in opposite orders, each by more than any stated margin, and it's otherwise too close to tell if one is within that margin. Signs are counted likewise. A percentage is null where the mean size is within the margin. Agreement between methods doesn't show that they're right.", "quantities": [{"quantity": "the migration volume, in Å³", "methods_and_checks": ["Plane-wave PAW DFT, from supercells' stresses, with each method on its own lattice. This kind missed its check against measurements. The main methods missed five measured migration volumes, all small, by 93% of their mean size on average. Only one was in a host with a gap, germanium, where r²SCAN has the right sign but over twice the size. No saddle's anisotropy was checked. A migration volume can depend on the supercell's size, mostly in oxides and Ge. In r²SCAN a larger supercell changed 13 of 77 migration volumes by over 10% and 0.5 Å³, with a median of 19% among those. Ten of them were among the 32 in oxides, and two among the five in Ge."], "members": [{"member": "3C-SiC", "r²SCAN": 3.1, "HSE06": 2.6}, {"member": "4H-SiC", "r²SCAN": 2.1, "HSE06": 1.9, "PBEsol": 2.5}, {"member": "In0.5Ga0.5As ordered in (001) planes", "r²SCAN": 3.1, "HSE06": 3.1, "PBEsol": 3.5}, {"member": "bixbyite In2O3"}, {"member": "bixbyite Sc2O3"}, {"member": "bixbyite Y2O3"}, {"member": "germanium"}, {"member": "monoclinic HfO2", "note": "By the search, a change of spin on the way could lower the barrier."}, {"member": "monoclinic ZrO2", "note": "By the search, a change of spin on the way could lower the barrier."}, {"member": "orthorhombic Si2N2O"}, {"member": "rhombohedral LaAlO3"}, {"member": "rock-salt MgO"}, {"member": "rutile SnO2"}, {"member": "wurtzite AlN", "r²SCAN": 2.3, "HSE06": 2.1, "PBEsol": 2.5}, {"member": "wurtzite GaN", "r²SCAN": 4.5, "PBEsol": 4.2}, {"member": "wurtzite ZnO", "note": "The atom that moves most is Zn."}, {"member": "zinc-blende AlAs", "r²SCAN": 3.8, "PBEsol": 4.3}, {"member": "zinc-blende BN", "note": "By the search, a change of spin on the way could lower the barrier."}, {"member": "zinc-blende GaAs", "HSE06": 3.6}, {"member": "zinc-blende GaP", "HSE06": 3.3, "PBEsol": 4.3}, {"member": "zinc-blende GaSb", "r²SCAN": 7.5, "HSE06": 7.9, "PBEsol": 7.6}, {"member": "zinc-blende ZnS", "PBEsol": 2.3}, {"member": "zinc-blende ZnSe", "r²SCAN": 1.9}, {"member": "zinc-blende ZnTe", "r²SCAN": 2.3, "HSE06": 2.2, "PBEsol": 2.7}, {"member": "β-Ga2O3"}, {"member": "θ-Al2O3"}]}]}